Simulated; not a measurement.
{"material": "A free film of polar orthorhombic (Pmn2₁) HfO2 with (011) faces, 5 layers of cations thick, at its crystal's own lattice, with 2 × (O replaced by 2 F) on each face of the cell", "series": ["A free film of polar orthorhombic (Pmn2₁) HfO2 with (011) faces, 5 layers of cations thick, at its crystal's own lattice, with both faces ended alike. What changes is the ending.", "A free film of HfO2 with faces that come from the fluorite cube's {111}, 5 layers of cations thick, at its crystal's own lattice, with 2 × (O replaced by 2 F) on each face of the cell. What changes is the phase and its face."], "method": "Plane-wave PAW DFT in VASP 6.6.1, with static nuclei and a 600 eV cutoff, on a neutral periodic film of Hf20O36F8 with 14 Å of vacuum and a dipole correction. It was cut from the crystal's r²SCAN+rVV10 structure (indexed on a cell of 3.406, 5.131 and 3.787 Å at 90.0°, 90.0° and 90.0°), with a face of 6.811 × 7.230 Å at 61.9°. Energies are on a 1×2 k-mesh that is shifted off Γ. Levels are on a 2×2 one with Γ, which can miss a band's edge, and so are HSE06's energies, as differences from r²SCAN+rVV10's. One-shot HSE06 is HSE06's energy and levels on r²SCAN+rVV10's orbitals, without self-consistency. There is no vibrational energy, substrate or electrode. The learned potential PET-MAD, with an electrostatic term of ours, relaxed 1169 arrangements of a face on 1 cut of the crystal, with the inside held, and then 69 whole films. With its steps, r²SCAN+rVV10 relaxed 9 structures, and this is the lowest that keeps the phase. The others ended +0.12, -0.36, -0.56, -0.58, +0.81, -0.81, -0.81 and -2.72 eV from it. No larger cell was searched, and no other phase unless the film fell into it. Every atom was free, with no symmetry. The other functionals' values are single points on that structure and on its crystal's. By our own marks, a film keeps its phase if at most a twentieth of its middle layers' bonds break, as few are new, and as vectors they lie within 0.35 Å of the crystal's on average. A bond that moves by over 1.2 Å counts as broken.", "known_errors": ["We have no measured energy for this sort of ending.", "The crystals' ionisation energies in HSE06, one-shot or self-consistent, against 9 from photoemission on oxides and GaN: 7% off on average (our mark is 10%), and 3 are too large in size; the changes between them are 71% off (mark 50%), and 24 of 27 go the right way. This missed our marks.", "A search with twice the effort, from another seed, found a lower form, by over 0.02 J/m², in 3 of 34 films with an ending or moved ions that keep their phase. The largest gain was 0.09 J/m², or 8% of their mean surface energy.", "The records give the forms so found, but a film with no such start may have missed as much.", "In PBEsol, Quantum ESPRESSO's energies for each area differ from VASP's by 1.1% on average, in 82 of our bare films.", "On average over the 348 of our bare HfO2 films that had both, one-shot HSE06 differs from self-consistent HSE06 by 0.3% in the energy for each area, +0.05 eV (+0.6%) in the ionisation energy and +0.13 eV (+2.5%) in the gap.", "Another code, our DFT code, with its own PAW files, puts the polar, antipolar and tetragonal crystals' r²SCAN+rVV10 energies over the monoclinic's within 2.1 meV per cation of VASP's, and within 3.5%."], "doubts": ["Some of these results are doubtful; see the notes after them."], "thickness_at_the_crystal's_density_nm": 1.52, "r²SCAN+rVV10_phase": "Of the 50 bonds that its middle has as cut, it has broken 0, and it has made 2 new. As vectors they lie 0.29 Å from the crystal's. The coordination there is 6.4. So it keeps its phase. It is only metastable, as another film that was found lies 2.72 eV a cell (136 meV per cation) lower in r²SCAN+rVV10, at the same lattice. Of the 50 bonds that that one's middle has as cut, it has broken 12, and it has made 3 new. As vectors they lie 0.79 Å from the crystal's. The coordination there is 6.7. So it has left its phase, as it was cut. Of the compound's crystals that we calculated, each turned and strained to fit, the nearest to its middle is monoclinic (P2₁/c), with the atoms a root-mean-square 0.05 Å off, and the next is polar orthorhombic (Pca2₁), at 0.39 Å.", "energies": {"about": "The film's energy over that of its crystal and the gases, for the area of its two faces, so it's their mean. The cell takes up 8 HF and gives off 4 H2O, as free molecules at 0 K.", "excess_energy_J_per_m2": {"r²SCAN+rVV10": 0.228, "r²SCAN": 0.034, "PBEsol": 0.116, "LDA": 0.12, "one-shot HSE06": 0.051, "spread_as_percent_of_the_main_value": 85}, "the_compound's_usual_phase": "monoclinic (P2₁/c)", "the_film's_energy_over_that_phase's_crystal_and_the_gases_meV_per_cation": {"r²SCAN+rVV10": 171.8, "r²SCAN": 134.3, "PBEsol": 146.6, "LDA": 133.4, "one-shot HSE06": 150.2}, "its_own_crystal's_part_of_that_meV_per_cation": {"r²SCAN+rVV10": 109.9, "r²SCAN": 125.0, "PBEsol": 115.1, "LDA": 101.0, "one-shot HSE06": 136.2}, "coverage": "4.60 × (O replaced by 2 F) per nm²", "energy_of_the_change_from_the_bare_film_eV": {"for": "each (O replaced by 2 F)", "r²SCAN+rVV10": -1.334, "r²SCAN": -1.192, "PBEsol": -1.02, "LDA": -1.378, "one-shot HSE06": -0.922, "methods_agree_on_the_sign": "yes"}}, "r²SCAN+rVV10_stress": {"about": "The film's stress beyond its crystal's, as the mean of its two faces. It's positive where a face would shrink, and x is along the cell's first axis.", "excess_stress_N_per_m": {"xx": -2.98, "yy": 0.88, "xy": -2.56}}, "r²SCAN+rVV10_polarisation": {"the_crystal's_bound_charge_by_formal_charges": "1.33 e on each face of the cell (49 μC/cm²), positive on the top", "cations'_mean_shift_against_the_anions_along_x_y_and_the_normal_A": {"in_the_crystal": [0.0, -0.186, 0.253], "in_the_film's_middle": [-0.032, -0.083, 0.052]}, "about_that_shift": "The film's is the crystal's, plus the mean change in each middle cation's offset from the centre of the 8 anions that are its nearest in the unstrained crystal. ", "that_shift_in_the_middle_along_the_crystal's_as_percent_of_it": 29}, "levels_eV": {"the_top's_vacuum_over_the_bottom's": {"r²SCAN+rVV10": -1.85, "r²SCAN": -1.86, "PBEsol": -1.69, "LDA": -1.68}, "about_the_edges": "Against the vacuum beside each face. The film's own edges are its last filled and first empty levels, wherever in the film they lie. The crystal's edges are those of the bulk, placed by the mean potential at the middle layers' cations, so they leave out surface states and confinement.", "the_film's_own_edges": {"r²SCAN+rVV10": {"top": {"ionisation_energy": 7.07, "electron_affinity": 3.14}, "bottom": {"ionisation_energy": 8.93, "electron_affinity": 4.99}, "gap": 3.94}, "one-shot HSE06": {"top": {"ionisation_energy": 7.84, "electron_affinity": 2.64}, "bottom": {"ionisation_energy": 9.7, "electron_affinity": 4.49}, "gap": 5.2}}, "the_crystal's_edges": {"r²SCAN+rVV10": {"top": {"ionisation_energy": 7.41, "electron_affinity": 3.04}, "bottom": {"ionisation_energy": 9.26, "electron_affinity": 4.9}, "gap": 4.37}, "one-shot HSE06": {"top": {"ionisation_energy": 8.16, "electron_affinity": 2.55}, "bottom": {"ionisation_energy": 10.02, "electron_affinity": 4.41}, "gap": 5.61}}}, "r²SCAN+rVV10_structure": {"about": "Coordinations are Hoppe's effective ones, with their weighted bond lengths. An anion's charge is Bader's, with its hydrogens'. A face's anions are those down to 1.2 Å under its outer layer of cations.", "space_group_within_0.05_A": "P1", "its_cut_leaves_two_like_faces": false, "the_crystal": {"coordination": 6.7, "bond_A": 2.128, "bader_charge_e": 2.66, "anions": ["4 O on 3 cations at 2.09 Å, -1.32 e", "4 O on 4 cations at 2.19 Å, -1.35 e"]}, "layers_of_cations_from_the_top": {"coordination": [6.3, 6.5, 6.4, 6.5, 6.1], "bond_A": [2.104, 2.114, 2.12, 2.121, 2.095], "bader_charge_e": [2.68, 2.66, 2.66, 2.66, 2.69]}, "spacings_between_them_A": [3.119, 3.03, 3.036, 3.075], "their_changes_from_the_crystal's_percent": [2.3, -0.6, -0.4, 0.9], "each_face's_anions_and_any_foreign_ones_inside": {"top": ["1 F on 1 cation at 1.91 Å, -0.69 e", "2 F on 2 cations at 2.15 Å, -0.76 e", "4 O on 3 cations at 2.10 Å, -1.29 e", "2 O on 4 cations at 2.17 Å, -1.34 e"], "bottom": ["1 F on 1 cation at 1.90 Å, -0.67 e", "3 F on 2 cations at 2.14 Å, -0.74 e", "4 O on 3 cations at 2.12 Å, -1.30 e", "2 O on 4 cations at 2.22 Å, -1.36 e"], "inside": ["1 F on 3 cations at 2.31 Å, -0.81 e"]}, "cell_A": [[6.811, 0.0, 0.0], [3.406, 6.378, 0.0], [0.0, 0.0, 30.6]], "fractional_positions": {"F": "0.2655 0.8694 0.7710; 0.0180 0.3529 0.7435; 0.0403 0.6797 0.7280; 0.2574 0.6527 0.6595; 0.9488 0.6432 0.2720; 0.4608 0.8882 0.2592; 0.5085 0.1901 0.2549; 0.0908 0.2885 0.2291", "O": "0.4941 0.5075 0.7267; 0.4619 0.0461 0.7259; 0.9878 0.0392 0.7020; 0.6689 0.6878 0.6815; 0.5889 0.2226 0.6712; 0.0918 0.3701 0.6651; 0.3339 0.9639 0.6397; 0.8330 0.8725 0.6314; 0.7919 0.3610 0.6237; 0.3302 0.3657 0.5995; 0.0063 0.0103 0.5757; 0.9284 0.5704 0.5755; 0.4431 0.6450 0.5729; 0.5441 0.9791 0.5680; 0.6447 0.2606 0.5345; 0.1467 0.2288 0.5329; 0.1484 0.6815 0.5226; 0.6605 0.6919 0.5051; 0.8000 0.9337 0.4788; 0.2773 0.9191 0.4770; 0.8423 0.3280 0.4728; 0.3385 0.3364 0.4724; 0.9742 0.5732 0.4329; 0.4568 0.5756 0.4326; 0.5067 0.0124 0.4218; 0.9773 0.0193 0.4142; 0.1413 0.2254 0.3912; 0.6709 0.6595 0.3749; 0.6300 0.2743 0.3738; 0.1626 0.6765 0.3713; 0.3189 0.9055 0.3333; 0.7670 0.9107 0.3327; 0.3125 0.3221 0.3264; 0.8731 0.3701 0.3143; 0.4699 0.5501 0.2898; 0.9914 0.0180 0.2798", "Hf": "0.2988 0.3630 0.7102; 0.3311 0.8362 0.7099; 0.7686 0.9181 0.6954; 0.8017 0.3609 0.6928; 0.6275 0.7233 0.6087; 0.1352 0.2219 0.6019; 0.6569 0.1734 0.5979; 0.1396 0.6869 0.5921; 0.9792 0.0476 0.5067; 0.9915 0.5161 0.4998; 0.4784 0.5420 0.4992; 0.4848 0.0327 0.4988; 0.8239 0.3692 0.4066; 0.3086 0.8834 0.4012; 0.8204 0.8550 0.4010; 0.3182 0.3760 0.3989; 0.6601 0.6896 0.3080; 0.1511 0.7332 0.3064; 0.6663 0.2254 0.3058; 0.1911 0.1748 0.2855"}}, "notes_on_the_results": {"doubts": ["By formal charges, the crystal's polarisation and any moved ions leave over 11 μC/cm² on each face. So its energy and stress include those of the field and the changed polarisation throughout it, and aren't its faces' own.", "Any faces with which it leaves its phase are passed over, so its faces needn't be those that it has at other thicknesses.", "It may be partway to the tetragonal (P4₂/nmc) phase, whose crystal, turned and evenly strained, fits its middle better than its own does: the atoms are a root-mean-square 0.21 Å off, against 0.25.", "No barrier towards the lower film was calculated, so this one may only rest on a shoulder on the way there.", "The bare film leaves this phase, so the energy of the change from it includes that, and is only rough. "]}, "run_times": ["a crystal's r²SCAN+rVV10 relaxation in VASP, with steps from PET-MAD, 6 runs (12 atoms): 264 to 519 s each on 8 vCPUs (AMD EPYC).", "a search of the faces with the learned potential PET-MAD, 5 runs (60 to 64 atoms): 434 to 1,372 s each on 16 vCPUs (AMD EPYC).", "a film's r²SCAN+rVV10 relaxation in VASP, with steps from PET-MAD, 18 runs (60 to 64 atoms): 541 to 5,672 s each on 16 vCPUs (AMD EPYC, Intel Xeon).", "relaxations with the learned potential PET-MAD, 2 runs (60 to 64 atoms): 53 to 72 s each on 8 vCPUs (AMD EPYC, Intel Xeon).", "a film's single points in VASP, in r²SCAN+rVV10, r²SCAN, PBEsol and the LDA, with Bader's charges by critic2, 2 runs (60 to 64 atoms): 1,109 to 1,193 s each on 16 vCPUs (AMD EPYC).", "a film's one-shot HSE06 single point in VASP, after one in r²SCAN+rVV10, 2 runs (60 to 64 atoms): 1,177 to 1,651 s each on 16 vCPUs (AMD EPYC, Intel Xeon).", "a crystal's single points in VASP, in r²SCAN+rVV10, r²SCAN, PBEsol and the LDA, with Bader's charges by critic2, 2 runs (12 atoms): 158 to 302 s each on 8 vCPUs (AMD EPYC, Intel Xeon).", "a crystal's one-shot HSE06 single point in VASP, after one in r²SCAN+rVV10, 3 runs (12 atoms): 135 to 183 s each on 8 vCPUs (AMD EPYC).", "a crystal's r²SCAN+rVV10 relaxation in VASP, with steps from PET-MAD, 3 runs (12 to 24 atoms): 415 to 482 s each on 16 vCPUs (AMD EPYC).", "a crystal's single points in VASP, in r²SCAN+rVV10, r²SCAN, PBEsol and the LDA, with Bader's charges by critic2 (12 atoms): 176 s on 16 vCPUs (AMD EPYC).", "a molecule's r²SCAN+rVV10 relaxation in VASP, and its single points in the other functionals, 2 runs (2 to 3 atoms): 457 to 496 s each on 16 vCPUs (AMD EPYC)."]}